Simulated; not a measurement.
{"formula": "Mg4Pt5Al", "space_group": "P4/mmm", "property": "optical response and colour of a metal", "method": {"name": "r²SCAN", "program": "dft", "known_error": "In our tests on 21 metals, its reflectance near 633 nm missed the measured one by 4 percentage points in the median, but by 19 to 28 in copper, TiN and AuAl₂, and in an earlier test by 38 in VN."}, "notes": ["The spectrum is that of independent particles, without local fields or spin–orbit coupling. The free electrons' damping isn't calculated, but taken as 0.1 eV. The transitions between bands are smeared by 0.1 eV, and their lifetimes, which would smooth peaks and dips, are left out.", "A reflectance is a flat surface's at normal incidence, and the colour is that of its mirror reflection in daylight. They and ε are means over polarisations. The film is free-standing and has that mean ε, and the sunlight is AM1.5G. The sphere is far smaller than the wavelength, and a value for a range is a mean over photon energy.", "The lowest plasmon is taken as the first energy at which ε₁ rises through zero with an ε₂ under 2, or under 5 if that zero is sharp. The strongest peak of energy loss can lie far higher. Over 8 eV ε₁ often grazes zero, so the plasmon can be many eV wide, and another zero could have counted. Its energy hasn't been tested against measurement."], "structure": {"cell": {"a": 2.951, "c": 17.533}, "sites": [["Mg", "2g", 0, 0, 0.1008], ["Mg", "2g", 0, 0, 0.3021], ["Pt", "1c", 0.5, 0.5, 0], ["Pt", "2h", 0.5, 0.5, 0.2016], ["Pt", "2h", 0.5, 0.5, 0.411], ["Al", "1b", 0, 0, 0.5]], "relaxed_in": "r²SCAN", "starting_structure": "a calculated one from the Open Quantum Materials Database"}, "values": {"unscreened_plasma_energy_of_free_electrons_eV": 6.02, "least_unscreened_plasma_energy_over_polarisations_eV": 5.96, "polarisation_of_plasmon_and_onset": "none, as they are those of the mean ε", "lowest_plasmon_eV": 17.87, "interband_onset_eV": null, "reflectance_percent": {"450 nm": 58, "550 nm": 58, "633 nm": 63, "650 nm": 63}, "permittivity_at_633_nm": {"ε1": -8.6, "ε2": 16}, "interband_ε2": {"0.5 eV": 100, "0.75 eV": 42, "1 eV": 23, "1.25 eV": 21, "1.5 eV": 19, "2 eV": 15, "3 eV": 11, "5 eV": 4.9}, "plasmonic_quality_−ε1/ε2_at_633_nm": 0.55, "colour_CIELAB": {"L*": 81, "a*": 3, "b*": 1, "C*": 3}, "sunlight_absorbed_by_an_opaque_piece_percent": 32, "daylight_through_a_10_nm_film_percent": 28, "width_of_hyperbolic_range_eV": 0.0, "absorption_of_a_small_sphere_in_water_um2_per_um3": {"400 to 700 nm": 19, "700 to 1350 nm": 4.9}, "mean_interband_ε2_from_800_to_2500_nm": 36}, "ground_state": {"method": "r²SCAN", "program": "dft", "energy_above_hull_meV_per_atom": 8, "magnetic_order": "none"}, "notes_on_the_results": {"notes": ["The free electrons' plasma energy is 6.02 eV (6.1 across c and 6.0 along c). The mean ε₁ first rises through zero at 6.91 eV, but with an ε₂ of 3.7 that is too damped to count as a plasmon. With such a loss a zero counts only if its width is under a fifth of its energy, and this one's width is more than that energy. The lowest zero that is sharp, or has little loss, is the plasmon at 17.87 eV.", "The mean ε₂ of the transitions between bands is already over 1 at 0.3 eV, the lowest energy that is looked at, so no onset is given. A clear window, in which it stays under 1 just above the plasmon, is looked for only where the plasmon lies under 5 eV.", "At 633 nm, by axis, ε is −5.9 + 16i across c and −14 + 16i along c. Depending on the polarisation, it reflects 58% across c and 71% along c, a contrast of 13 points.", "The absorption of a small sphere of it in water has no strong, clear peak between 0.5 and 5 eV, but rises to 80 μm² per μm³ by 5 eV. The sphere's plasmon needs ε₁ near −3.5 and a small ε₂.", "From 6.29 eV to 7.19 eV, ε₁ is negative for one polarisation and positive for another, and that is the widest of several such stretches. But to count as hyperbolic it has to be larger in size than ε₂ in both, and no such range is 0.05 eV wide. Within that stretch it comes nearest at 6.76 eV, where ε is −0.36 + 3.9i across c and 0.33 + 3.6i along c."]}, "run_times": {"this_property": ["r²SCAN single point with independent-particle optics (10 atoms, 484 k-points, 242-point k-mesh for the optics, 141 bands, k·p interpolation between the k-points): 97 s on 4 vCPUs (AMD EPYC)."]}}